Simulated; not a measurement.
{"series": "on several surfaces: first Sn(tBu)(NMe₂)₃ binds at X–H and loses NMe₂ as HNMe₂; and in this step H₂O replaces the grafted group's NMe₂ with OH, releasing HNMe₂", "what_changes": "the surface", "about": "These values are gathered from the members' own records, and the series may have further members that aren't given here. A pair of members is compared in the methods that have both. The methods disagree on it if two put it in opposite orders, each by more than any stated margin, and it's otherwise too close to tell if one is within that margin. Signs are counted likewise. A percentage is null where the mean size is within the margin. Agreement between methods doesn't show that they're right.", "quantities": [{"quantity": "the barrier from the lowest earlier minimum on the surface to the saddle, in eV", "methods_and_checks": [{"for": ["amorphous InGaZnO₄ with 6.9 OH per nm²"], "about": "Plane-wave PAW DFT on slabs in VASP 6.6.1, with no zero-point terms. A learned potential proposed the structures, r²SCAN+rVV10 converged them, and any other method is a single point on those. This sort of step missed our check against measurements. Against 4 measured apparent activation energies, of silanes with silica's OH and of water with Al–CH₃, with zero-point terms added, r²SCAN+rVV10 was off by 0.27 eV on average (31% of their mean size), and too low in 2. On the same structures the error was 0.26 eV (30%) in HSE06-D3(BJ), 0.28 eV (33%) in rev-vdW-DF2, 0.48 eV (56%) in RPBE. Of 5 differences over 0.3 eV between those cases, r²SCAN+rVV10 had the right sign in 3, and was off by 0.45 eV (55%) on average. One reference was measured in supercritical CO₂, and one is our slope through two measured rates. No barrier of a metal precursor, or on a nitride, was checked. As a rough test of energies, one molecule's ligand exchanges in r²SCAN+rVV10 released this share of a whole cycle's measured heat, which includes the film's condensation: 72% for Al₂O₃. These checks, and any counts of repeated searches, are from calculations in our DFT code, another code. On our DFT code's structures for 81 cases, VASP's barriers and energies differed from that code's by a mean 0.016 eV in r²SCAN+rVV10 (1.4% of their mean size), by 0.009 eV or less in HSE06-D3(BJ) and RPBE (under 1%), and by 0.031 eV in rev-vdW-DF2 (3%). In the 38 quickest of 64 cases that were repeated whole, r²SCAN+rVV10's values differed by a median 0.013 eV (1%). But three of those searches ended with another path or site, and had values up to fourfold, or 1.5 eV, apart. RPBE has no dispersion term, so can put a state that dispersion binds, as it does a large adsorbed molecule, far too high. The methods' agreement is therefore also counted without it."}, {"for": ["α-cristobalite SiO₂(101) with 4.9 single silanols per nm²"], "about": "Plane-wave PAW DFT on slabs in VASP 6.6.1, with no zero-point terms. A learned potential proposed the structures, r²SCAN+rVV10 converged them, and any other method is a single point on those. This sort of step missed our check against measurements. Against 4 measured apparent activation energies, of silanes with silica's OH and of water with Al–CH₃, with zero-point terms added, r²SCAN+rVV10 was off by 0.27 eV on average (31% of their mean size), and too low in 2. On the same structures the error was 0.26 eV (30%) in HSE06-D3(BJ), 0.28 eV (33%) in rev-vdW-DF2, 0.48 eV (56%) in RPBE. Of 5 differences over 0.3 eV between those cases, r²SCAN+rVV10 had the right sign in 3, and was off by 0.45 eV (55%) on average. One reference was measured in supercritical CO₂, and one is our slope through two measured rates. No barrier of a metal precursor, or on a nitride, was checked. As a rough test of energies, one molecule's ligand exchanges in r²SCAN+rVV10 released this share of a whole cycle's measured heat, which includes the film's condensation: 72% for Al₂O₃. These checks, and any counts of repeated searches, are from calculations in our DFT code, another code. On our DFT code's structures for 81 cases, VASP's barriers and energies differed from that code's by a mean 0.016 eV in r²SCAN+rVV10 (1.4% of their mean size), by 0.009 eV or less in HSE06-D3(BJ) and RPBE (under 1%), and by 0.031 eV in rev-vdW-DF2 (3%). In the 38 quickest of 64 cases that were repeated whole, r²SCAN+rVV10's values differed by a median 0.013 eV (1%). But three of those searches ended with another path or site, and had values up to fourfold, or 1.5 eV, apart. RPBE has no dispersion term, so can put a state that dispersion binds, as it does a large adsorbed molecule, far too high. The methods' agreement is therefore also counted without it. A value “on a cluster” is a hybrid's on the slab, corrected to the named method on a cluster that is cut from it, and so isn't independent of that hybrid's."}], "members": [{"member": "amorphous InGaZnO₄ with 6.9 OH per nm²", "note": "Its own record lists a doubt. It lies at whichever site of one amorphous patch its own search chose, so a difference from another member can be that of their sites.", "r²SCAN+rVV10": 0.74, "HSE06-D3(BJ)": 0.91, "rev-vdW-DF2": 0.73, "RPBE": 0.91}, {"member": "α-cristobalite SiO₂(101) with 4.9 single silanols per nm²", "r²SCAN+rVV10": 0.22, "CCSD(T) on a cluster": 0.4, "HSE06-D3(BJ)": 0.37, "rev-vdW-DF2": 0.28, "RPBE": 0.38, "ωB97M-V on a cluster": 0.33}], "agreement": {"margin": 0.03, "all methods but RPBE and CCSD(T) on a cluster and ωB97M-V on a cluster": {"on_each_member's_sign": {"agree": 2, "disagree": 0}, "on_each_pair's_order": {"agree": 1, "disagree": 0}}, "all methods": {"on_each_member's_sign": {"agree": 2, "disagree": 0}, "on_each_pair's_order": {"agree": 1, "disagree": 0}}, "HSE06-D3(BJ) against r²SCAN+rVV10": {"on_each_member's_sign": {"agree": 2, "disagree": 0}, "on_each_pair's_order": {"agree": 1, "disagree": 0}, "mean_difference": 0.16, "mean_absolute_difference_as_percent_of_the_mean_size": 33.3, "mean_absolute_difference_in_changes_between_members_as_percent_of_their_mean_size": 3.8}, "rev-vdW-DF2 against r²SCAN+rVV10": {"on_each_member's_sign": {"agree": 2, "disagree": 0}, "on_each_pair's_order": {"agree": 1, "disagree": 0}, "mean_difference": 0.025, "mean_absolute_difference_as_percent_of_the_mean_size": 7.3, "mean_absolute_difference_in_changes_between_members_as_percent_of_their_mean_size": 13.5}, "RPBE against r²SCAN+rVV10": {"on_each_member's_sign": {"agree": 2, "disagree": 0}, "on_each_pair's_order": {"agree": 1, "disagree": 0}, "mean_difference": 0.165, "mean_absolute_difference_as_percent_of_the_mean_size": 34.4, "mean_absolute_difference_in_changes_between_members_as_percent_of_their_mean_size": 1.9}}}, {"quantity": "the largest rise on the whole way from the reactants to the products, any desorption included, in eV", "methods_and_checks": [{"for": ["amorphous InGaZnO₄ with 6.9 OH per nm²"], "about": "Plane-wave PAW DFT on slabs in VASP 6.6.1, with no zero-point terms. A learned potential proposed the structures, r²SCAN+rVV10 converged them, and any other method is a single point on those. This sort of step missed our check against measurements. Against 4 measured apparent activation energies, of silanes with silica's OH and of water with Al–CH₃, with zero-point terms added, r²SCAN+rVV10 was off by 0.27 eV on average (31% of their mean size), and too low in 2. On the same structures the error was 0.26 eV (30%) in HSE06-D3(BJ), 0.28 eV (33%) in rev-vdW-DF2, 0.48 eV (56%) in RPBE. Of 5 differences over 0.3 eV between those cases, r²SCAN+rVV10 had the right sign in 3, and was off by 0.45 eV (55%) on average. One reference was measured in supercritical CO₂, and one is our slope through two measured rates. No barrier of a metal precursor, or on a nitride, was checked. As a rough test of energies, one molecule's ligand exchanges in r²SCAN+rVV10 released this share of a whole cycle's measured heat, which includes the film's condensation: 72% for Al₂O₃. These checks, and any counts of repeated searches, are from calculations in our DFT code, another code. On our DFT code's structures for 81 cases, VASP's barriers and energies differed from that code's by a mean 0.016 eV in r²SCAN+rVV10 (1.4% of their mean size), by 0.009 eV or less in HSE06-D3(BJ) and RPBE (under 1%), and by 0.031 eV in rev-vdW-DF2 (3%). In the 38 quickest of 64 cases that were repeated whole, r²SCAN+rVV10's values differed by a median 0.013 eV (1%). But three of those searches ended with another path or site, and had values up to fourfold, or 1.5 eV, apart. RPBE has no dispersion term, so can put a state that dispersion binds, as it does a large adsorbed molecule, far too high. The methods' agreement is therefore also counted without it."}, {"for": ["α-cristobalite SiO₂(101) with 4.9 single silanols per nm²"], "about": "Plane-wave PAW DFT on slabs in VASP 6.6.1, with no zero-point terms. A learned potential proposed the structures, r²SCAN+rVV10 converged them, and any other method is a single point on those. This sort of step missed our check against measurements. Against 4 measured apparent activation energies, of silanes with silica's OH and of water with Al–CH₃, with zero-point terms added, r²SCAN+rVV10 was off by 0.27 eV on average (31% of their mean size), and too low in 2. On the same structures the error was 0.26 eV (30%) in HSE06-D3(BJ), 0.28 eV (33%) in rev-vdW-DF2, 0.48 eV (56%) in RPBE. Of 5 differences over 0.3 eV between those cases, r²SCAN+rVV10 had the right sign in 3, and was off by 0.45 eV (55%) on average. One reference was measured in supercritical CO₂, and one is our slope through two measured rates. No barrier of a metal precursor, or on a nitride, was checked. As a rough test of energies, one molecule's ligand exchanges in r²SCAN+rVV10 released this share of a whole cycle's measured heat, which includes the film's condensation: 72% for Al₂O₃. These checks, and any counts of repeated searches, are from calculations in our DFT code, another code. On our DFT code's structures for 81 cases, VASP's barriers and energies differed from that code's by a mean 0.016 eV in r²SCAN+rVV10 (1.4% of their mean size), by 0.009 eV or less in HSE06-D3(BJ) and RPBE (under 1%), and by 0.031 eV in rev-vdW-DF2 (3%). In the 38 quickest of 64 cases that were repeated whole, r²SCAN+rVV10's values differed by a median 0.013 eV (1%). But three of those searches ended with another path or site, and had values up to fourfold, or 1.5 eV, apart. RPBE has no dispersion term, so can put a state that dispersion binds, as it does a large adsorbed molecule, far too high. The methods' agreement is therefore also counted without it. A value “on a cluster” is a hybrid's on the slab, corrected to the named method on a cluster that is cut from it, and so isn't independent of that hybrid's."}], "members": [{"member": "amorphous InGaZnO₄ with 6.9 OH per nm²", "note": "Its own record lists a doubt. It lies at whichever site of one amorphous patch its own search chose, so a difference from another member can be that of their sites.", "r²SCAN+rVV10": 0.74, "HSE06-D3(BJ)": 0.91, "rev-vdW-DF2": 0.73, "RPBE": 0.91}, {"member": "α-cristobalite SiO₂(101) with 4.9 single silanols per nm²", "r²SCAN+rVV10": 0.73, "CCSD(T) on a cluster": 0.67, "HSE06-D3(BJ)": 0.67, "rev-vdW-DF2": 0.66, "RPBE": 0.38, "ωB97M-V on a cluster": 0.6}], "agreement": {"margin": 0.03, "all methods but RPBE and CCSD(T) on a cluster and ωB97M-V on a cluster": {"on_each_member's_sign": {"agree": 2, "disagree": 0}, "on_each_pair's_order": {"agree": 0, "disagree": 0, "too_close_to_tell": 1}}, "all methods": {"on_each_member's_sign": {"agree": 2, "disagree": 0}, "on_each_pair's_order": {"agree": 0, "disagree": 0, "too_close_to_tell": 1}}, "HSE06-D3(BJ) against r²SCAN+rVV10": {"on_each_member's_sign": {"agree": 2, "disagree": 0}, "on_each_pair's_order": {"agree": 0, "disagree": 0, "too_close_to_tell": 1}, "mean_difference": 0.055, "mean_absolute_difference_as_percent_of_the_mean_size": 15.6, "mean_absolute_difference_in_changes_between_members_as_percent_of_their_mean_size": null}, "rev-vdW-DF2 against r²SCAN+rVV10": {"on_each_member's_sign": {"agree": 2, "disagree": 0}, "on_each_pair's_order": {"agree": 0, "disagree": 0, "too_close_to_tell": 1}, "mean_difference": -0.04, "mean_absolute_difference_as_percent_of_the_mean_size": 5.4, "mean_absolute_difference_in_changes_between_members_as_percent_of_their_mean_size": null}, "RPBE against r²SCAN+rVV10": {"on_each_member's_sign": {"agree": 2, "disagree": 0}, "on_each_pair's_order": {"agree": 0, "disagree": 0, "too_close_to_tell": 1}, "mean_difference": -0.09, "mean_absolute_difference_as_percent_of_the_mean_size": 35.4, "mean_absolute_difference_in_changes_between_members_as_percent_of_their_mean_size": null}}}, {"quantity": "the saddle's energy from the gas, in eV", "methods_and_checks": [{"for": ["amorphous InGaZnO₄ with 6.9 OH per nm²"], "about": "Plane-wave PAW DFT on slabs in VASP 6.6.1, with no zero-point terms. A learned potential proposed the structures, r²SCAN+rVV10 converged them, and any other method is a single point on those. This sort of step missed our check against measurements. Against 4 measured apparent activation energies, of silanes with silica's OH and of water with Al–CH₃, with zero-point terms added, r²SCAN+rVV10 was off by 0.27 eV on average (31% of their mean size), and too low in 2. On the same structures the error was 0.26 eV (30%) in HSE06-D3(BJ), 0.28 eV (33%) in rev-vdW-DF2, 0.48 eV (56%) in RPBE. Of 5 differences over 0.3 eV between those cases, r²SCAN+rVV10 had the right sign in 3, and was off by 0.45 eV (55%) on average. One reference was measured in supercritical CO₂, and one is our slope through two measured rates. No barrier of a metal precursor, or on a nitride, was checked. As a rough test of energies, one molecule's ligand exchanges in r²SCAN+rVV10 released this share of a whole cycle's measured heat, which includes the film's condensation: 72% for Al₂O₃. These checks, and any counts of repeated searches, are from calculations in our DFT code, another code. On our DFT code's structures for 81 cases, VASP's barriers and energies differed from that code's by a mean 0.016 eV in r²SCAN+rVV10 (1.4% of their mean size), by 0.009 eV or less in HSE06-D3(BJ) and RPBE (under 1%), and by 0.031 eV in rev-vdW-DF2 (3%). In the 38 quickest of 64 cases that were repeated whole, r²SCAN+rVV10's values differed by a median 0.013 eV (1%). But three of those searches ended with another path or site, and had values up to fourfold, or 1.5 eV, apart. RPBE has no dispersion term, so can put a state that dispersion binds, as it does a large adsorbed molecule, far too high. The methods' agreement is therefore also counted without it."}, {"for": ["α-cristobalite SiO₂(101) with 4.9 single silanols per nm²"], "about": "Plane-wave PAW DFT on slabs in VASP 6.6.1, with no zero-point terms. A learned potential proposed the structures, r²SCAN+rVV10 converged them, and any other method is a single point on those. This sort of step missed our check against measurements. Against 4 measured apparent activation energies, of silanes with silica's OH and of water with Al–CH₃, with zero-point terms added, r²SCAN+rVV10 was off by 0.27 eV on average (31% of their mean size), and too low in 2. On the same structures the error was 0.26 eV (30%) in HSE06-D3(BJ), 0.28 eV (33%) in rev-vdW-DF2, 0.48 eV (56%) in RPBE. Of 5 differences over 0.3 eV between those cases, r²SCAN+rVV10 had the right sign in 3, and was off by 0.45 eV (55%) on average. One reference was measured in supercritical CO₂, and one is our slope through two measured rates. No barrier of a metal precursor, or on a nitride, was checked. As a rough test of energies, one molecule's ligand exchanges in r²SCAN+rVV10 released this share of a whole cycle's measured heat, which includes the film's condensation: 72% for Al₂O₃. These checks, and any counts of repeated searches, are from calculations in our DFT code, another code. On our DFT code's structures for 81 cases, VASP's barriers and energies differed from that code's by a mean 0.016 eV in r²SCAN+rVV10 (1.4% of their mean size), by 0.009 eV or less in HSE06-D3(BJ) and RPBE (under 1%), and by 0.031 eV in rev-vdW-DF2 (3%). In the 38 quickest of 64 cases that were repeated whole, r²SCAN+rVV10's values differed by a median 0.013 eV (1%). But three of those searches ended with another path or site, and had values up to fourfold, or 1.5 eV, apart. RPBE has no dispersion term, so can put a state that dispersion binds, as it does a large adsorbed molecule, far too high. The methods' agreement is therefore also counted without it. A value “on a cluster” is a hybrid's on the slab, corrected to the named method on a cluster that is cut from it, and so isn't independent of that hybrid's."}], "members": [{"member": "amorphous InGaZnO₄ with 6.9 OH per nm²", "note": "Its own record lists a doubt. It lies at whichever site of one amorphous patch its own search chose, so a difference from another member can be that of their sites.", "r²SCAN+rVV10": -0.16, "HSE06-D3(BJ)": 0.04, "rev-vdW-DF2": -0.1, "RPBE": 0.5}, {"member": "α-cristobalite SiO₂(101) with 4.9 single silanols per nm²", "r²SCAN+rVV10": -0.52, "CCSD(T) on a cluster": -0.27, "HSE06-D3(BJ)": -0.33, "rev-vdW-DF2": -0.39, "RPBE": 0.1, "ωB97M-V on a cluster": -0.34}], "agreement": {"margin": 0.03, "all methods but RPBE and CCSD(T) on a cluster and ωB97M-V on a cluster": {"on_each_member's_sign": {"agree": 1, "disagree": 1}, "on_each_pair's_order": {"agree": 1, "disagree": 0}}, "all methods": {"on_each_member's_sign": {"agree": 0, "disagree": 2}, "on_each_pair's_order": {"agree": 1, "disagree": 0}}, "HSE06-D3(BJ) against r²SCAN+rVV10": {"on_each_member's_sign": {"agree": 1, "disagree": 1}, "on_each_pair's_order": {"agree": 1, "disagree": 0}, "mean_difference": 0.195, "mean_absolute_difference_as_percent_of_the_mean_size": 57.4, "mean_absolute_difference_in_changes_between_members_as_percent_of_their_mean_size": 2.8}, "rev-vdW-DF2 against r²SCAN+rVV10": {"on_each_member's_sign": {"agree": 2, "disagree": 0}, "on_each_pair's_order": {"agree": 1, "disagree": 0}, "mean_difference": 0.095, "mean_absolute_difference_as_percent_of_the_mean_size": 27.9, "mean_absolute_difference_in_changes_between_members_as_percent_of_their_mean_size": 19.4}, "RPBE against r²SCAN+rVV10": {"on_each_member's_sign": {"agree": 0, "disagree": 2}, "on_each_pair's_order": {"agree": 1, "disagree": 0}, "mean_difference": 0.64, "mean_absolute_difference_as_percent_of_the_mean_size": 188.2, "mean_absolute_difference_in_changes_between_members_as_percent_of_their_mean_size": 11.1}}}, {"quantity": "the adsorption energy, in eV", "methods_and_checks": [{"for": ["amorphous InGaZnO₄ with 6.9 OH per nm²"], "about": "Plane-wave PAW DFT on slabs in VASP 6.6.1, with no zero-point terms. A learned potential proposed the structures, r²SCAN+rVV10 converged them, and any other method is a single point on those. This sort of step missed our check against measurements. Against 4 measured apparent activation energies, of silanes with silica's OH and of water with Al–CH₃, with zero-point terms added, r²SCAN+rVV10 was off by 0.27 eV on average (31% of their mean size), and too low in 2. On the same structures the error was 0.26 eV (30%) in HSE06-D3(BJ), 0.28 eV (33%) in rev-vdW-DF2, 0.48 eV (56%) in RPBE. Of 5 differences over 0.3 eV between those cases, r²SCAN+rVV10 had the right sign in 3, and was off by 0.45 eV (55%) on average. One reference was measured in supercritical CO₂, and one is our slope through two measured rates. No barrier of a metal precursor, or on a nitride, was checked. As a rough test of energies, one molecule's ligand exchanges in r²SCAN+rVV10 released this share of a whole cycle's measured heat, which includes the film's condensation: 72% for Al₂O₃. These checks, and any counts of repeated searches, are from calculations in our DFT code, another code. On our DFT code's structures for 81 cases, VASP's barriers and energies differed from that code's by a mean 0.016 eV in r²SCAN+rVV10 (1.4% of their mean size), by 0.009 eV or less in HSE06-D3(BJ) and RPBE (under 1%), and by 0.031 eV in rev-vdW-DF2 (3%). In the 38 quickest of 64 cases that were repeated whole, r²SCAN+rVV10's values differed by a median 0.013 eV (1%). But three of those searches ended with another path or site, and had values up to fourfold, or 1.5 eV, apart. RPBE has no dispersion term, so can put a state that dispersion binds, as it does a large adsorbed molecule, far too high. The methods' agreement is therefore also counted without it."}, {"for": ["α-cristobalite SiO₂(101) with 4.9 single silanols per nm²"], "about": "Plane-wave PAW DFT on slabs in VASP 6.6.1, with no zero-point terms. A learned potential proposed the structures, r²SCAN+rVV10 converged them, and any other method is a single point on those. This sort of step missed our check against measurements. Against 4 measured apparent activation energies, of silanes with silica's OH and of water with Al–CH₃, with zero-point terms added, r²SCAN+rVV10 was off by 0.27 eV on average (31% of their mean size), and too low in 2. On the same structures the error was 0.26 eV (30%) in HSE06-D3(BJ), 0.28 eV (33%) in rev-vdW-DF2, 0.48 eV (56%) in RPBE. Of 5 differences over 0.3 eV between those cases, r²SCAN+rVV10 had the right sign in 3, and was off by 0.45 eV (55%) on average. One reference was measured in supercritical CO₂, and one is our slope through two measured rates. No barrier of a metal precursor, or on a nitride, was checked. As a rough test of energies, one molecule's ligand exchanges in r²SCAN+rVV10 released this share of a whole cycle's measured heat, which includes the film's condensation: 72% for Al₂O₃. These checks, and any counts of repeated searches, are from calculations in our DFT code, another code. On our DFT code's structures for 81 cases, VASP's barriers and energies differed from that code's by a mean 0.016 eV in r²SCAN+rVV10 (1.4% of their mean size), by 0.009 eV or less in HSE06-D3(BJ) and RPBE (under 1%), and by 0.031 eV in rev-vdW-DF2 (3%). In the 38 quickest of 64 cases that were repeated whole, r²SCAN+rVV10's values differed by a median 0.013 eV (1%). But three of those searches ended with another path or site, and had values up to fourfold, or 1.5 eV, apart. RPBE has no dispersion term, so can put a state that dispersion binds, as it does a large adsorbed molecule, far too high. The methods' agreement is therefore also counted without it. A value “on a cluster” is a hybrid's on the slab, corrected to the named method on a cluster that is cut from it, and so isn't independent of that hybrid's."}], "members": [{"member": "amorphous InGaZnO₄ with 6.9 OH per nm²", "note": "Its own record lists a doubt. It lies at whichever site of one amorphous patch its own search chose, so a difference from another member can be that of their sites.", "r²SCAN+rVV10": -0.89, "HSE06-D3(BJ)": -0.87, "rev-vdW-DF2": -0.83, "RPBE": -0.41}, {"member": "α-cristobalite SiO₂(101) with 4.9 single silanols per nm²", "r²SCAN+rVV10": -0.74, "CCSD(T) on a cluster": -0.67, "HSE06-D3(BJ)": -0.7, "rev-vdW-DF2": -0.67, "RPBE": -0.28, "ωB97M-V on a cluster": -0.67}], "agreement": {"margin": 0.03, "all methods but RPBE and CCSD(T) on a cluster and ωB97M-V on a cluster": {"on_each_member's_sign": {"agree": 2, "disagree": 0}, "on_each_pair's_order": {"agree": 1, "disagree": 0}}, "all methods": {"on_each_member's_sign": {"agree": 2, "disagree": 0}, "on_each_pair's_order": {"agree": 1, "disagree": 0}}, "HSE06-D3(BJ) against r²SCAN+rVV10": {"on_each_member's_sign": {"agree": 2, "disagree": 0}, "on_each_pair's_order": {"agree": 1, "disagree": 0}, "mean_difference": 0.03, "mean_absolute_difference_as_percent_of_the_mean_size": 3.7, "mean_absolute_difference_in_changes_between_members_as_percent_of_their_mean_size": 13.3}, "rev-vdW-DF2 against r²SCAN+rVV10": {"on_each_member's_sign": {"agree": 2, "disagree": 0}, "on_each_pair's_order": {"agree": 1, "disagree": 0}, "mean_difference": 0.065, "mean_absolute_difference_as_percent_of_the_mean_size": 8.0, "mean_absolute_difference_in_changes_between_members_as_percent_of_their_mean_size": 6.7}, "RPBE against r²SCAN+rVV10": {"on_each_member's_sign": {"agree": 2, "disagree": 0}, "on_each_pair's_order": {"agree": 1, "disagree": 0}, "mean_difference": 0.47, "mean_absolute_difference_as_percent_of_the_mean_size": 57.7, "mean_absolute_difference_in_changes_between_members_as_percent_of_their_mean_size": 13.3}}}, {"quantity": "the reaction energy, in eV", "methods_and_checks": [{"for": ["amorphous InGaZnO₄ with 6.9 OH per nm²"], "about": "Plane-wave PAW DFT on slabs in VASP 6.6.1, with no zero-point terms. A learned potential proposed the structures, r²SCAN+rVV10 converged them, and any other method is a single point on those. This sort of step missed our check against measurements. Against 4 measured apparent activation energies, of silanes with silica's OH and of water with Al–CH₃, with zero-point terms added, r²SCAN+rVV10 was off by 0.27 eV on average (31% of their mean size), and too low in 2. On the same structures the error was 0.26 eV (30%) in HSE06-D3(BJ), 0.28 eV (33%) in rev-vdW-DF2, 0.48 eV (56%) in RPBE. Of 5 differences over 0.3 eV between those cases, r²SCAN+rVV10 had the right sign in 3, and was off by 0.45 eV (55%) on average. One reference was measured in supercritical CO₂, and one is our slope through two measured rates. No barrier of a metal precursor, or on a nitride, was checked. As a rough test of energies, one molecule's ligand exchanges in r²SCAN+rVV10 released this share of a whole cycle's measured heat, which includes the film's condensation: 72% for Al₂O₃. These checks, and any counts of repeated searches, are from calculations in our DFT code, another code. On our DFT code's structures for 81 cases, VASP's barriers and energies differed from that code's by a mean 0.016 eV in r²SCAN+rVV10 (1.4% of their mean size), by 0.009 eV or less in HSE06-D3(BJ) and RPBE (under 1%), and by 0.031 eV in rev-vdW-DF2 (3%). In the 38 quickest of 64 cases that were repeated whole, r²SCAN+rVV10's values differed by a median 0.013 eV (1%). But three of those searches ended with another path or site, and had values up to fourfold, or 1.5 eV, apart. RPBE has no dispersion term, so can put a state that dispersion binds, as it does a large adsorbed molecule, far too high. The methods' agreement is therefore also counted without it."}, {"for": ["α-cristobalite SiO₂(101) with 4.9 single silanols per nm²"], "about": "Plane-wave PAW DFT on slabs in VASP 6.6.1, with no zero-point terms. A learned potential proposed the structures, r²SCAN+rVV10 converged them, and any other method is a single point on those. This sort of step missed our check against measurements. Against 4 measured apparent activation energies, of silanes with silica's OH and of water with Al–CH₃, with zero-point terms added, r²SCAN+rVV10 was off by 0.27 eV on average (31% of their mean size), and too low in 2. On the same structures the error was 0.26 eV (30%) in HSE06-D3(BJ), 0.28 eV (33%) in rev-vdW-DF2, 0.48 eV (56%) in RPBE. Of 5 differences over 0.3 eV between those cases, r²SCAN+rVV10 had the right sign in 3, and was off by 0.45 eV (55%) on average. One reference was measured in supercritical CO₂, and one is our slope through two measured rates. No barrier of a metal precursor, or on a nitride, was checked. As a rough test of energies, one molecule's ligand exchanges in r²SCAN+rVV10 released this share of a whole cycle's measured heat, which includes the film's condensation: 72% for Al₂O₃. These checks, and any counts of repeated searches, are from calculations in our DFT code, another code. On our DFT code's structures for 81 cases, VASP's barriers and energies differed from that code's by a mean 0.016 eV in r²SCAN+rVV10 (1.4% of their mean size), by 0.009 eV or less in HSE06-D3(BJ) and RPBE (under 1%), and by 0.031 eV in rev-vdW-DF2 (3%). In the 38 quickest of 64 cases that were repeated whole, r²SCAN+rVV10's values differed by a median 0.013 eV (1%). But three of those searches ended with another path or site, and had values up to fourfold, or 1.5 eV, apart. RPBE has no dispersion term, so can put a state that dispersion binds, as it does a large adsorbed molecule, far too high. The methods' agreement is therefore also counted without it. A value “on a cluster” is a hybrid's on the slab, corrected to the named method on a cluster that is cut from it, and so isn't independent of that hybrid's."}], "members": [{"member": "amorphous InGaZnO₄ with 6.9 OH per nm²", "note": "Its own record lists a doubt. It lies at whichever site of one amorphous patch its own search chose, so a difference from another member can be that of their sites.", "r²SCAN+rVV10": -0.52, "HSE06-D3(BJ)": -0.41, "rev-vdW-DF2": -0.45, "RPBE": -0.8}, {"member": "α-cristobalite SiO₂(101) with 4.9 single silanols per nm²", "r²SCAN+rVV10": -0.35, "HSE06-D3(BJ)": -0.28, "rev-vdW-DF2": -0.27, "RPBE": -0.78}], "agreement": {"margin": 0.03, "all methods but RPBE": {"on_each_member's_sign": {"agree": 2, "disagree": 0}, "on_each_pair's_order": {"agree": 1, "disagree": 0}}, "all methods": {"on_each_member's_sign": {"agree": 2, "disagree": 0}, "on_each_pair's_order": {"agree": 0, "disagree": 0, "too_close_to_tell": 1}}, "HSE06-D3(BJ) against r²SCAN+rVV10": {"on_each_member's_sign": {"agree": 2, "disagree": 0}, "on_each_pair's_order": {"agree": 1, "disagree": 0}, "mean_difference": 0.09, "mean_absolute_difference_as_percent_of_the_mean_size": 20.7, "mean_absolute_difference_in_changes_between_members_as_percent_of_their_mean_size": 23.5}, "rev-vdW-DF2 against r²SCAN+rVV10": {"on_each_member's_sign": {"agree": 2, "disagree": 0}, "on_each_pair's_order": {"agree": 1, "disagree": 0}, "mean_difference": 0.075, "mean_absolute_difference_as_percent_of_the_mean_size": 17.2, "mean_absolute_difference_in_changes_between_members_as_percent_of_their_mean_size": 5.9}, "RPBE against r²SCAN+rVV10": {"on_each_member's_sign": {"agree": 2, "disagree": 0}, "on_each_pair's_order": {"agree": 0, "disagree": 0, "too_close_to_tell": 1}, "mean_difference": -0.355, "mean_absolute_difference_as_percent_of_the_mean_size": 81.6, "mean_absolute_difference_in_changes_between_members_as_percent_of_their_mean_size": 88.2}}}]}